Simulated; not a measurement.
{"material": "amorphous Al₇₀Mg₃₀ oxide", "family": "amorphous high-κ oxides", "design": {"base": "Al", "second": "Mg", "second_percent": 30, "third": null, "third_percent": 0, "fourth": null, "fourth_percent": 0, "nitrogen": 0}, "nominal_atomic_percent": {"Al": 29.79, "Mg": 12.77, "O": 57.45}, "method": "One cell of this glass, which learned potentials quenched from the melt and DFT then relaxed. One cell's values scatter about the glass's. Springs kept the hot anions from pairing. So fast a quench leaves more disorder than a real glass has, and the composition may really crystallise or unmix. VASP then calculated the cells in r²SCAN+rVV10 at one k-point, without spin. A cell counts as relaxed if no force is over 0.15 eV/Å. A learned potential proposes how the ions follow a strain or a field, and directions in which it slides are pinned. That can leave one cell's modulus a fifth too high. The moduli are Voigt's averages, an upper bound. Neighbours are counted within 1.32 times the cation's usual distance to its three nearest anions, and their means are over the cations. The mean bond length averages each kind of bond's median. The formation energy is from the elements' crystals and molecules, whose runs had their own cutoff and k-meshes, with no correction. The electrons' responses are plain r²SCAN's. The spectrum is of independent electrons on a finer mesh, with the empty bands raised by HSE06's shift. Tauc's line is fitted where α is 30,000 to 200,000 per cm, and no gap is given where it ends well below the cells' lowest transitions. The index is at 633 nm, from ε∞ in a finite field, with that spectrum's dispersion.", "check_against_measurements": {"summary": "Against measurements on dense films and bulk glasses of oxides and oxynitrides, this method's mean error, and its root-mean-square error in a change, were: density 1% low and 5% (45 cases); Young's modulus 18% low and 21% (29 cases); index 1% high and 3% (34 cases); dielectric constant κ 3% low and 37% (76 cases); Tauc gap 13% low and 23% (31 cases, and 1 with no value). Over amorphous materials of all sorts, they were 1% high and 2% for 50 bond lengths, and 1% high and 13% for 53 coordination numbers. No formation energy or thermal conductivity was compared.", "properties": {"density": {"bar": "met", "least_change_taken_as_resolved": "12%"}, "Young's modulus": {"bar": "missed, with an error in a change of 21% (23% among films), against a bar of 11% and 64% for predicting no change", "least_change_taken_as_resolved": "26%"}, "refractive index": {"bar": "missed, with an error in a change of 4.1% among films, against a bar of 3.5% and 19% for predicting no change", "least_change_taken_as_resolved": "7%"}, "dielectric constant κ": {"bar": "missed, with an error in a change of 37% (45% among films), against a bar of 15% and 90% for predicting no change", "least_change_taken_as_resolved": "57%"}, "Tauc gap": {"bar": "missed, with an error in a change of 23%, against a bar of 9% and 39% for predicting no change", "least_change_taken_as_resolved": "26%"}, "mean bond length": {"bar": "missed, with an error in a change of 2.7% among films, against a bar of 2% and 22% for predicting no change", "least_change_taken_as_resolved": "4%"}, "mean coordination number": {"bar": "missed, with an error in a change of 13% (15% among films), against a bar of 10% and 69% for predicting no change", "least_change_taken_as_resolved": "17%"}}}, "atoms_in_the_cell": {"Al": 30, "Mg": 12, "O": 57}, "density_g_per_cm3": 3.109, "youngs_modulus_gpa": 150.949, "mean_coordination": 4.476, "mean_bond_length_angstrom": 1.854, "formation_energy_ev_per_atom": -3.166, "bulk_modulus_gpa": 127.405, "shear_modulus_gpa": 57.944, "failures": [], "structure_from_the_learned_potential": {"cubic_cell_side_angstrom": 10.246, "positions_angstrom": {"Al": [[1.06, 5.834, 5.785], [7.807, 3.187, 6.664], [5.502, 0.5, 3.025], [5.988, 4.263, 3.816], [0.79, 3.393, 9.285], [2.258, 5.755, 2.139], [3.585, 4.988, 5.161], [3.111, 0.642, 7.838], [10.1, 1.289, 7.582], [8.309, 3.502, 9.386], [2.181, 0.378, 3.075], [9.134, 7.516, 4.684], [8.698, 4.912, 4.648], [3.246, 3.065, 3.143], [7.274, 10.011, 5.178], [0.671, 8.286, 1.822], [7.265, 5.385, 1.688], [1.009, 9.694, 5.799], [8.887, 5.714, 7.537], [3.832, 0.018, 0.593], [7.954, 2.213, 3.427], [8.251, 9.419, 2.743], [4.945, 1.923, 5.834], [5.64, 2.729, 0.947], [2.962, 7.895, 4.101], [5.989, 9.289, 7.63], [6.857, 7.315, 9.513], [9.917, 3.772, 1.574], [3.897, 7.095, 9.946], [2.593, 3.601, 7.33]], "Mg": [[3.83, 6.954, 7.18], [5.772, 1.853, 8.731], [1.552, 8.921, 8.953], [1.016, 6.16, 9.241], [0.55, 2.755, 4.916], [8.901, 8.768, 7.733], [0.075, 0.529, 0.357], [6.123, 7.18, 5.037], [5.546, 4.706, 8.098], [3.505, 4.146, 0.17], [7.075, 0.231, 0.405], [5.417, 7.917, 2.009]], "O": [[7.488, 9.889, 6.864], [1.94, 7.367, 2.734], [2.225, 4.344, 8.983], [3.84, 0.303, 2.447], [5.232, 0.995, 0.275], [1.259, 2.304, 7.999], [0.086, 2.503, 0.369], [2.14, 9.63, 7.124], [10.194, 5.977, 4.425], [1.275, 9.977, 1.752], [2.688, 7.281, 8.71], [5.072, 3.521, 9.554], [5.253, 5.468, 4.815], [0.674, 7.776, 0.16], [2.656, 6.691, 5.44], [7.51, 4.512, 7.947], [7.296, 3.329, 4.697], [9.344, 3.858, 5.949], [8.294, 7.06, 8.542], [7.226, 2.297, 10.11], [8.305, 0.595, 3.995], [9.78, 4.548, 8.938], [6.823, 6.908, 0.989], [6.135, 2.613, 6.909], [3.416, 2.092, 6.775], [8.772, 10.186, 1.264], [4.54, 3.046, 4.42], [4.631, 7.893, 3.748], [5.668, 0.566, 4.827], [2.102, 9.454, 4.408], [1.924, 2.015, 3.624], [1.836, 4.191, 5.784], [2.659, 0.315, 9.551], [3.808, 2.84, 1.543], [3.918, 4.844, 6.972], [9.955, 8.532, 5.9], [0.222, 1.028, 5.877], [8.686, 2.247, 7.942], [4.213, 8.55, 0.587], [9.437, 3.191, 3.186], [6.46, 1.918, 2.494], [5.37, 8.0, 6.657], [6.491, 9.523, 2.251], [9.558, 8.213, 2.988], [7.599, 5.539, 3.396], [10.099, 10.107, 8.643], [2.89, 4.776, 3.461], [4.863, 0.363, 7.734], [8.161, 6.259, 5.846], [8.434, 4.424, 0.831], [1.019, 4.835, 1.347], [3.496, 5.92, 0.915], [6.698, 9.049, 9.242], [0.368, 6.249, 7.308], [5.313, 6.518, 8.998], [7.546, 8.448, 4.399], [5.906, 4.299, 2.005]]}}, "structure_relaxed_by_dft": {"cubic_cell_side_angstrom": 10.245, "positions_angstrom": {"Al": [[1.058, 5.836, 5.784], [7.818, 3.174, 6.677], [5.489, 0.499, 3.023], [5.993, 4.276, 3.807], [0.79, 3.399, 9.271], [2.254, 5.754, 2.136], [3.586, 4.984, 5.153], [3.114, 0.64, 7.839], [10.109, 1.281, 7.584], [8.318, 3.497, 9.392], [2.173, 0.38, 3.07], [9.124, 7.506, 4.684], [8.687, 4.908, 4.657], [3.244, 3.07, 3.142], [7.258, 10.005, 5.184], [0.66, 8.282, 1.821], [7.276, 5.395, 1.688], [1.012, 9.685, 5.795], [8.888, 5.713, 7.547], [3.836, 0.02, 0.591], [7.948, 2.208, 3.423], [8.243, 9.416, 2.751], [4.948, 1.933, 5.825], [5.639, 2.729, 0.946], [2.952, 7.896, 4.096], [5.987, 9.281, 7.64], [6.867, 7.319, 9.522], [9.914, 3.766, 1.57], [3.905, 7.095, 9.943], [2.6, 3.601, 7.326]], "Mg": [[3.817, 6.959, 7.167], [5.777, 1.848, 8.729], [1.558, 8.912, 8.951], [1.014, 6.164, 9.235], [0.551, 2.745, 4.918], [8.907, 8.76, 7.722], [0.062, 0.526, 0.356], [6.097, 7.193, 5.031], [5.547, 4.713, 8.096], [3.506, 4.147, 0.165], [7.072, 0.231, 0.415], [5.417, 7.92, 2.012]], "O": [[7.483, 9.88, 6.87], [1.931, 7.364, 2.73], [2.225, 4.353, 8.972], [3.829, 0.302, 2.442], [5.236, 0.995, 0.281], [1.268, 2.301, 7.994], [0.062, 2.507, 0.346], [2.148, 9.623, 7.119], [10.185, 5.969, 4.428], [1.256, 9.975, 1.756], [2.694, 7.278, 8.708], [5.062, 3.512, 9.537], [5.248, 5.477, 4.801], [0.675, 7.773, 0.156], [2.651, 6.69, 5.432], [7.514, 4.503, 7.95], [7.296, 3.346, 4.682], [9.344, 3.833, 5.937], [8.297, 7.061, 8.546], [7.227, 2.301, 10.112], [8.287, 0.593, 4.004], [9.779, 4.554, 8.926], [6.833, 6.92, 0.998], [6.15, 2.6, 6.899], [3.432, 2.094, 6.786], [8.765, 10.192, 1.275], [4.529, 3.061, 4.427], [4.624, 7.906, 3.747], [5.653, 0.568, 4.828], [2.094, 9.451, 4.4], [1.927, 2.017, 3.625], [1.839, 4.193, 5.783], [2.66, 0.312, 9.551], [3.811, 2.849, 1.544], [3.924, 4.849, 6.965], [9.951, 8.529, 5.892], [0.23, 1.022, 5.881], [8.699, 2.24, 7.952], [4.219, 8.55, 0.587], [9.435, 3.167, 3.17], [6.448, 1.917, 2.499], [5.368, 7.993, 6.665], [6.487, 9.522, 2.258], [9.547, 8.205, 2.987], [7.603, 5.545, 3.398], [10.102, 10.094, 8.639], [2.889, 4.781, 3.458], [4.863, 0.354, 7.75], [8.161, 6.247, 5.855], [8.44, 4.434, 0.824], [1.028, 4.818, 1.344], [3.491, 5.922, 0.911], [6.695, 9.051, 9.252], [0.367, 6.258, 7.305], [5.327, 6.515, 9.01], [7.538, 8.442, 4.407], [5.918, 4.303, 1.996]]}}, "run_times": ["melt and quench on the learned potential PET-MAD-S 1.6 (with VASP's single points, to correct its pressure), 6 runs (99 to 101 atoms): 5,243 to 6,718 s each on 4 vCPUs (AMD EPYC, Intel Xeon).", "r²SCAN+rVV10 relaxation in VASP, 6 runs (99 to 101 atoms): 217 to 277 s each on 16 vCPUs (AMD EPYC).", "r²SCAN response to a field in VASP, 4 runs (101 atoms): 596 to 1,041 s each on 16 vCPUs (AMD EPYC).", "r²SCAN+rVV10 force constants in VASP, 4 runs (101 atoms): 514 to 866 s each on 16 vCPUs (AMD EPYC).", "r²SCAN+rVV10 elastic constants in VASP, 6 runs (99 to 101 atoms): 547 to 1,217 s each on 16 vCPUs (AMD EPYC, Intel Xeon).", "HSE06 levels in VASP, 4 runs (101 atoms): 83 to 197 s each on 16 vCPUs (AMD EPYC, Intel Xeon).", "r²SCAN optical spectrum in VASP, 4 runs (101 atoms): 398 to 662 s each on 16 vCPUs (AMD EPYC)."]}